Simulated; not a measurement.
{"formula": "Zr6IrZn5", "space_group": "Cmmm", "property": "Mössbauer parameters", "of": {"nucleus": "193Ir"}, "method": {"name": "r²SCAN", "program": "dft", "known_error": "These runs use's own PAW data, which differ from the ground state's."}, "notes": ["Spin–orbit coupling is left out, which can move the gradients at and beside Ir. In our tests it moved some heavy elements' by next to nothing, and Bi's in Bi₂Se₃ by over half.", "Where the asymmetry is near 1, the signs and Vzz's axis say little."], "values": {"sites": {"Ir": {"isomer_shift_mm_per_s": 1.88, "quadrupole_splitting_mm_per_s": 0.94, "Vzz_1e21_V_per_m2": 5.28, "asymmetry": 0.99}}}, "structure": {"cell": {"a": 4.68, "b": 14.109, "c": 6.625}, "sites": [["Zr", "4k", 0, 0, 0.249], ["Zr", "8n", 0, 0.335, 0.2488], ["Ir", "2b", 0.5, 0, 0], ["Zn", "2c", 0.5, 0, 0.5], ["Zn", "4i", 0, 0.1691, 0], ["Zn", "4j", 0, 0.1699, 0.5]], "relaxed_in": "r²SCAN", "starting_structure": "a calculated one from the Alexandria database"}, "ground_state": {"method": "r²SCAN", "program": "dft", "energy_above_hull_meV_per_atom": 38, "magnetic_order": "none"}, "notes_on_the_results": {"notes": ["The parameters are for atoms at rest. Velocities are for the γ ray of 73 keV. The splitting has the sign of eQVzz, for the ground level's tabulated quadrupole moment Q of +751 mb (Stone, IAEA, INDC(NDS)-0833, 2021).", "At Ir the asymmetry is so near 1 that the quadrupole splitting and Vzz have no sign.", "By Löwdin's projections in the DFT code, Ir's d orbitals hold 7.95 electrons, and dxy + dx²−y² − (dxz + dyz)/2 − dz² is +0.02, with z along the axis of Vzz. These counts move charge from anions to cations, so they compare only between sites with like neighbours, and to about 0.03 electron. A positive imbalance makes Vzz more positive, but uneven p orbitals, which aren't counted, often outweigh it.", "The isomer shift is against Ir metal, from the density at the nucleus by a straight line that is fitted to the measured shifts of 7 sites. So few sites make the known error itself unsure, and five of them are complex ions, which we calculated in salts of our own choice."]}, "run_times": {"this_property": ["r²SCAN single point with electric field gradients (12 atoms, 900 k-points): 4.7 min on 4 vCPUs (Intel Xeon).", "r²SCAN single point with electric field gradients on a coarser k-mesh as a check (12 atoms, 432 k-points): 46 s on 4 vCPUs (Intel Xeon).", "r²SCAN single point (12 atoms, 432 k-points): 16 s on 16 vCPUs (AMD EPYC).", "Together these used 26 vCPU-minutes."]}}